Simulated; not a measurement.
{"formula": "Cr3O5", "space_group": "C2/c", "property": "band gap", "method": {"name": "HSE06, without phonons or spin–orbit coupling", "program": "dft", "known_error": "In our tests on 44 magnetic insulators of 3d metals, HSE06 missed the measured gap, mostly an edge of absorption, by 0.7 eV on average, and was usually too wide."}, "notes": ["The least direct gap is taken within one spin.", "HSE06 can hold up moments and open a false gap in a compound that is really a metal, as many with one d electron or a mixed valence are.", "Coordinates of k are in the reciprocal axes of the conventional cell.", "The remaining notes are on the crystal's structure and ground state.", "r²SCAN+U can choose the wrong magnetic order, or give one to a crystal that really has none."], "caution": "The crystal's structure or ground state is in some doubt; see the notes after the results.", "structure": {"cell": {"a": 9.708, "b": 5.009, "c": 6.999, "beta": 111.78}, "sites": [["Cr", "4a", 0, 0, 0], ["Cr", "8f", 0.1263, 0.4934, 0.2145], ["O", "4e", 0, 0.8005, 0.25], ["O", "8f", 0.0821, 0.3408, 0.4459], ["O", "8f", 0.1877, 0.1532, 0.1543]], "relaxed_in": "r²SCAN+U (U = 1 eV on Cr)", "starting_structure": "a calculated one from the Open Quantum Materials Database"}, "values": {"band_gap_eV": 0.14, "gap_type": "indirect, but nearly direct", "valence_top_at": "Γ", "conduction_bottom_at": "zone-boundary point k = (0.5, 0.5, 0)", "least_direct_gap_eV": 0.16, "least_direct_gap_at": "Γ", "sizes_of_the_largest_moments_within_atomic_spheres_μB": {"Cr": 2.28, "O": 0.16}}, "ground_state": {"method": "r²SCAN+U", "program": "dft", "energy_above_hull_meV_per_atom": 11, "band_gap_eV": 0.0, "magnetic_order": "ferromagnetic"}, "notes_on_the_results": {"notes": ["Both edges belong to the majority spin.", "The remaining notes are on the crystal's structure and ground state.", "The crystal comes out as a metal with its U, which suits insulators: a U favours moments, and an order of charges or orbitals that would open a gap can be missed."]}, "run_times": {"this_property": ["HSE06 single point with band energies, 4 runs (16 atoms, 100 k-points, spin-polarised): from 71 s (bands at 5 k-points) to 89 s (bands at 12 k-points) on 16 vCPUs (AMD EPYC), summing to 5.2 min.", "PBEsol+U single point, 6 runs (16 atoms, 18 k-points, spin-polarised): 7 to 8 s each on 4 vCPUs (AMD EPYC), summing to 45 s.", "PBEsol+U search for the lowest filling of the orbitals (16 atoms, 18 k-points, spin-polarised, light settings): 14 s on 4 vCPUs (AMD EPYC).", "Together these used 87 vCPU-minutes."]}}